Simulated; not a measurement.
{"formula": "Ca2SnBi", "space_group": "P4/mmm", "property": "relaxed structure and formation energy", "method": {"name": "r²SCAN+rVV10", "program": "our DFT code"}, "notes": ["A learned potential took the relaxation's first steps, and DFT finished it. No distortion of lower symmetry was looked for, except any that an order of spins or orbitals brings, so the crystal may be unstable against one.", "The values with spin–orbit coupling rest on a further run, with no atom moved. All the others leave it out. In our tests on six compounds, our DFT code and VASP differed by 0.01 eV per atom on average in the coupling's effect on the formation energy.", "The hull is built from a list of measured and predicted phases of these elements, in the same method. Most of those were relaxed by a learned potential and then loosely by DFT, which in a few left the potential's cell as it was.", "Without spin–orbit coupling, which lowers free atoms of Tl, Pb, Bi and Po, the cohesive energy is too high.", "The states at the Fermi level are averaged over about 0.1 eV.", "The formation energy is relative to fcc Ca, grey Sn and rhombohedral Bi.", "Our list of phases has no other structure of this formula, so none was compared."], "structure": {"cell": {"a": 5.113, "c": 4.421}, "sites": [["Ca", "2e", 0, 0.5, 0.5], ["Sn", "1a", 0, 0, 0], ["Bi", "1c", 0.5, 0.5, 0]], "relaxed_in": "r²SCAN+rVV10", "before_relaxation": {"source": "a calculated one from the Alexandria database", "space_group": "P4/mmm", "cell": {"a": 5.214, "c": 4.401}, "sites": [["Ca", "2e", 0, 0.5, 0.5], ["Sn", "1a", 0, 0, 0], ["Bi", "1c", 0.5, 0.5, 0]]}}, "values": {"formation_energy_eV_per_atom": -0.774, "energy_above_hull_meV_per_atom": 100, "cohesive_energy_eV_per_atom": 3.38, "band_gap_eV": 0.0, "states_at_fermi_level_per_eV_per_atom": 0.37, "unenhanced_sommerfeld_coefficient_mJ_per_K2_per_mol_of_atoms": 0.88, "density_g_per_cm3": 5.86, "volume_Å3_per_atom": 28.89, "magnetic_order": "none", "formation_energy_with_spin_orbit_eV_per_atom": -0.763, "band_gap_with_spin_orbit_eV": 0.0, "states_at_fermi_level_with_spin_orbit_per_eV_per_atom": 0.39, "dimensions_of_bonding": 3, "is_polar": false, "nearest_neighbours_Å": {"Ca–Bi": 3.38, "Ca–Sn": 3.38}, "neighbours": {"Ca": "4 Sn at 3.38 Å, 4 Bi at 3.38 Å and 4 Ca at 3.62 Å", "Sn": "8 Ca at 3.38 Å and 4 Bi at 3.62 Å [cuboctahedron]", "Bi": "8 Ca at 3.38 Å and 4 Sn at 3.62 Å [cuboctahedron]"}, "lowest_mixture_of_other_formulas": [{"formula": "Ca5Bi4", "space_group": "Cmce", "share_of_atoms": 0.562, "formation_energy_eV_per_atom": -1.022, "structure_is_from": "our own calculations"}, {"formula": "CaSn", "space_group": "Cmcm", "share_of_atoms": 0.25, "formation_energy_eV_per_atom": -0.772, "structure_is_from": "the Materials Project"}, {"formula": "CaSn2", "space_group": "R-3m", "share_of_atoms": 0.188, "formation_energy_eV_per_atom": -0.566, "structure_is_by_analogy": true}], "energy_above_that_mixture_meV_per_atom": 100}, "notes_on_the_results": {"notes": ["No lower state came from starting with parallel or opposed spins."], "on_the_method": {"known_error": "On compounds with a large volume per atom in our tests, it missed measured formation enthalpies by 0.06 eV per atom and volumes by 1.7% on average. Its competing phases and elements may have used any of our builds. Put on one zero, their energies agreed within 0.13 meV per atom in nine of ten, but about one magnetic run in fifty ended in another state."}}, "run_times": {"relaxation_and_ground_state": ["The learned potential PET-MAD, first guess at the structure, which DFT may not use (4 atoms): 11 s on 4 vCPUs (AMD EPYC).", "Our DFT code, r²SCAN+rVV10 single point, 8 runs: from 6 s (4 atoms, 288 k-points, light settings) to 14 s (8 atoms, 144 k-points, spin-polarised, light settings) on 4 vCPUs, summing to 77 s.", "Our DFT code, r²SCAN+rVV10 relaxation (4 atoms, 320 k-points, 4 steps): 9 s on 4 vCPUs (AMD EPYC).", "Our DFT code, r²SCAN+rVV10 relaxation (4 atoms, 1,782 k-points, 5 steps): 13 s on 16 vCPUs (AMD EPYC).", "Our DFT code, r²SCAN+rVV10 single point with band energies (4 atoms, 384 k-points, bands at 193 k-points): 9 s on 4 vCPUs (AMD EPYC).", "Our DFT code, r²SCAN+rVV10 single point with density of states (4 atoms, 1,573 k-points): 28 s on 4 vCPUs (Intel Xeon).", "Our DFT code, r²SCAN+rVV10+SOC single point with density of states (4 atoms, 1,573 k-points): 19 s on 16 vCPUs (Intel Xeon).", "Together these used 17 vCPU-minutes."]}}